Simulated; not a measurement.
{"material": "Pt on InGaAs₂(110)", "family": "semiconductors under one contact", "design": {"semiconductor": "InGaAs2", "face": "(110)", "contact": "Pt"}, "name": "Pt on InGaAs₂(110)", "semiconductor": "InGaAs2", "semiconductor_face": "(110)", "contact": "Pt", "contact_structure": "fcc", "contact_space_group": "Fm-3m", "spin": "none, so any magnetic order is left out", "terminating_element": null, "segregated_element": null, "method": "Periodic cells of alternating semiconductor and contact, each with two interfaces and its own orientation of the contact, which takes the strain. The learned potential PET-MAD chose each cell's endings and arrangement. Our DFT code then relaxed all but the semiconductor's middle in r²SCAN (PAW, 480 eV). A barrier joins r²SCAN's Fermi level to the bulk's HSE06 band edges through the electrostatic potential in that middle, with spin–orbit coupling in the valence edge. It and the interface energy are means of the cell's two interfaces. The interface energy is against the bulk semiconductor and the strained contact, whose strain energy is the learned potential's, at the chemical potentials given, which are in the middle of any range that is left free, and against the pure element for any added atoms. That with no reservoir has each cell at the potentials that favour it least, of those that the two crystals allow with the difference between the two mixed elements held as given. A relaxation has settled once its forces are under 0.12 eV/Å and the next step promises under 0.03 eV, or once they are under 0.35 eV/Å and two steps have gained under 0.03 eV.", "check_against_measurements": {"summary": "The calculated electron barriers were compared with 84 published values, for cleanly laid metals and a few silicides on 16 semiconductors, and their difference between two semiconductors under one contact was 0.42 eV off (root mean square), or 0.38 eV without two partly finished cases. Diamond, SiC, GaN and ZnO were then set aside, as their barriers had been 0.6 to 1.2 eV off in separate checks of changing the contact, and on the other eleven it was 0.30 eV off, against 0.58 eV for predicting none, with barriers that were 0.16 eV too low on average, and nearly 0.4 eV on ZnS, ZnTe and CdTe. The difference between two contacts on one III–V crystal was worse than predicting none, and so was that between two nitrides or other such compounds on Si or Ge. On Ge, counting a later comparison, six of the seven contacts that were calculated under 0.35 eV measure 0.49 to 0.60. The ordered alloys, InAs, GaSb, AlSb, AlP, BP, BAs, BeTe, CdSe, the polar faces of CdS, compound contacts on any of these but Si and Ge, hole barriers, interface energies and the effect of changing the face are unchecked.", "properties": {"electron barrier": {"bar": "missed, with an error in a change of 0.42 eV, against a bar of 0.40 and 1.50 for predicting no change, once two partly finished cases are counted", "least_change_taken_as_resolved": "0.45 eV"}}, "failed": {"a barrier's change between two contacts on one III–V crystal": "an error in a change of 0.22 eV, against a bar of 0.40 and 0.17 for predicting no change", "a barrier's change between two nitrides or other such compounds on Si or Ge": "an error in a change of 0.36 eV, against a bar of 0.40 and 0.26 for predicting no change"}}, "notes": ["arsenic's chemical potential is against its layers as r²SCAN relaxed them, which lie much further apart than in grey arsenic", "every interface is clean and at 0 K; the search lets the outer 3 to 4 Å of each crystal mix, which for a reactive metal can take up most or all of the contact, as that may be only 11 Å thick", "the search is short and can miss the lowest arrangement, and the barriers have no image lowering or band bending", "the k-mesh is shifted to leave out the zone's centre, so states at a band's very edge aren't sampled; a negative barrier means that the Fermi level lies in the band, and its size is rough", "VASP supplied the band edges' small steps from the k-mesh to the true extrema, and the spin–orbit shift", "the two mixed elements' chemical potentials differ as the energies of formation of InAs and GaAs do, or as nearly as the contact allows", "InGaAs₂ is an ordered crystal, which stands for the alloy with equal parts"], "caution": "Some of these results are doubtful; see the notes after them.", "electron_barrier_eV": 0.1, "hole_barrier_eV": 0.42, "hse06_band_gap_eV": 0.52, "interface_energy_J_per_m2": -0.56, "interface_energy_with_no_reservoir_J_per_m2": -0.48, "values_are": "means over the cells", "cells_without_a_result": 0, "barrier_standard_error_eV": 0.07, "barrier_standard_error_is": "from the 0.14 eV by which such a contact's cells usually scatter", "chemical_potentials_against_the_elements_eV": {"In": -0.36, "Ga": -0.49, "As": -0.36, "Pt": 0.0}, "cells": [{"contact_face": "(111)", "contact_strains_percent": [3.4, -3.5], "area_angstrom2": 73.8, "formula": "As39Ga24In18Pt64", "electron_barrier_eV": 0.17, "hole_barrier_eV": 0.35, "interface_energy_J_per_m2": -0.69, "rough_electron_barriers_at_the_semiconductors_upper_and_lower_faces_from_the_field_in_its_middle_eV": [0.0, 0.34], "k_mesh": [4, 4, 1], "largest_force_eV_per_angstrom": 0.057, "relaxation_settled": true, "thickest_mixed_layer_angstrom": 6.7, "contact_atoms": 64, "contact_atoms_over_3.6_angstrom_from_the_semiconductors": 14, "structure_from_the_learned_potential": {"lattice_angstrom": [[4.154, 5.92, 0.0], [-8.308, 5.92, 0.0], [0.831, -4.119, 40.099]], "species": ["Pt", "Pt", "Pt", "Pt", "Pt", "Pt", "Pt", "Pt", "Pt", "Pt", "As", "Ga", "Ga", "Pt", "Ga", "Ga", "Pt", "Pt", "Pt", "Pt", "Pt", "As", "Pt", "As", "Pt", "As", "Pt", "In", "As", "Pt", "Pt", "Pt", "In", "In", "As", "Ga", "Ga", "Ga", "As", "As", "As", "As", "In", "As", "In", "As", "In", "Ga", "As", "Ga", "As", "Ga", "As", "As", "In", "As", "In", "As", "In", "Ga", "As", "Ga", "As", "Ga", "As", "As", "In", "As", "In", "As", "In", "Ga", "As", "Ga", "As", "Ga", "As", "As", "As", "As", "In", "In", "In", "Ga", "As", "Ga", "Ga", "As", "As", "As", "As", "In", "Pt", "Pt", "In", "As", "Ga", "Pt", "In", "Pt", "Pt", "Pt", "Ga", "Pt", "Pt", "Pt", "As", "Pt", "Pt", "Ga", "Ga", "As", "Pt", "Pt", "Pt", "Pt", "Pt", "Pt", "Pt", "Pt", "Pt", "Ga", "As", "Pt", "Pt", "Pt", "Pt", "Pt", "Pt", "Pt", "Pt", "Pt", "Pt", "Pt", "Pt", "Pt", "Pt", "Pt", "Pt", "Pt", "Pt", "Pt", "Pt", "Pt", "Pt"], "cartesian_positions_angstrom": [[-4.913, 10.55, -15.828], [0.759, 4.081, -15.753], [-3.722, 5.41, -15.781], [1.588, 6.688, -15.782], [-0.311, 8.728, -15.761], [-1.138, 6.11, -15.597], [-3.17, 8.186, -15.446], [-6.439, 4.934, -15.611], [0.209, 1.383, -15.576], [-1.785, 3.382, -15.252], [-5.543, 7.206, -15.921], [-3.868, 10.101, -13.598], [-4.973, 4.432, -13.666], [1.997, 5.056, -13.49], [1.359, 7.678, -13.507], [0.35, 2.835, -13.525], [-1.183, 7.836, -13.422], [-3.392, 6.33, -13.319], [-0.76, 5.088, -12.916], [-5.486, 8.136, -13.631], [-2.302, 9.731, -11.763], [-2.832, 4.738, -11.648], [-1.248, 2.483, -11.615], [2.594, 5.97, -11.265], [0.16, 8.508, -11.144], [0.136, 6.096, -10.86], [1.485, 2.266, -11.189], [-4.11, 7.723, -11.111], [-6.503, 5.871, -10.451], [-4.241, 5.054, -9.634], [-4.191, 10.433, -9.578], [0.098, 4.246, -9.313], [-2.33, 3.176, -8.979], [-1.836, 8.935, -9.12], [-6.15, 9.012, -8.983], [-4.212, 11.69, -7.445], [-0.001, 5.73, -7.362], [-4.153, 5.91, -7.347], [2.04, 7.178, -7.224], [-6.253, 7.271, -7.233], [-2.018, 7.194, -7.209], [-4.154, 4.557, -5.193], [-2.077, 8.88, -5.193], [-4.154, 10.478, -5.193], [-6.231, 8.88, -5.193], [0.0, 4.557, -5.193], [-2.077, 2.96, -5.193], [-4.154, 5.92, -3.116], [-2.077, 7.283, -3.116], [-8.308, 5.92, -3.116], [-6.231, 7.283, -3.116], [0.0, 5.92, -3.116], [2.077, 7.283, -3.116], [-4.154, 4.557, -1.038], [-2.077, 8.88, -1.038], [-4.154, 10.478, -1.038], [-6.231, 8.88, -1.038], [0.0, 4.557, -1.038], [-2.077, 2.96, -1.038], [-4.154, 5.92, 1.038], [-2.077, 7.283, 1.038], [-8.308, 5.92, 1.038], [-6.231, 7.283, 1.038], [0.0, 5.92, 1.038], [2.077, 7.283, 1.038], [-4.154, 4.557, 3.116], [-2.077, 8.88, 3.116], [-4.154, 10.478, 3.116], [-6.231, 8.88, 3.116], [0.0, 4.557, 3.116], [-2.077, 2.96, 3.116], [-4.154, 5.92, 5.193], [-2.077, 7.283, 5.193], [-8.308, 5.92, 5.193], [-6.231, 7.283, 5.193], [0.0, 5.92, 5.193], [2.077, 7.283, 5.193], [-4.158, 4.491, 7.201], [-0.026, 4.577, 7.252], [-4.143, 10.507, 7.297], [-6.231, 8.95, 7.186], [-2.068, 2.915, 7.328], [-2.117, 8.837, 7.354], [-4.118, 5.888, 9.178], [-6.22, 7.205, 9.159], [0.017, 5.937, 9.315], [-4.181, 11.735, 9.476], [2.083, 7.342, 9.525], [-2.074, 7.28, 9.567], [-6.075, 9.036, 10.744], [-0.024, 4.145, 11.099], [-3.673, 4.659, 11.469], [-4.108, 10.446, 11.585], [-1.947, 2.668, 11.691], [-2.992, 8.065, 12.056], [2.77, 6.242, 12.482], [-6.604, 5.956, 12.709], [-5.676, 8.276, 12.966], [0.206, 7.308, 13.055], [0.972, 4.688, 13.263], [-1.835, 4.72, 13.651], [-4.325, 5.904, 13.773], [-0.453, 2.692, 14.277], [-3.338, 10.104, 14.462], [-1.986, 7.622, 14.457], [3.013, 6.16, 14.836], [-4.973, 3.879, 15.034], [-6.833, 6.968, 15.101], [-2.872, 2.555, 15.31], [-4.488, 8.019, 15.303], [1.655, 4.156, 15.588], [-1.559, 5.598, 15.932], [-0.386, 2.271, 16.84], [-0.886, 7.662, 17.099], [-3.34, 9.34, 17.217], [-3.494, 6.602, 17.117], [-5.076, 4.468, 17.363], [3.037, 5.343, 17.458], [0.242, 4.944, 17.481], [-5.93, 8.508, 17.369], [-2.389, 4.082, 17.622], [1.486, 7.334, 17.638], [-6.989, 6.136, 17.502], [-5.57, 6.828, 19.552], [-2.203, 10.037, 19.775], [-2.94, 7.414, 19.649], [0.784, 3.122, 19.642], [0.083, 0.435, 19.727], [-4.851, 9.542, 19.728], [-1.139, 5.257, 19.842], [-1.821, 2.542, 19.786], [1.552, 5.78, 19.786], [-3.763, 4.746, 19.824], [-0.316, 7.941, 19.73], [-7.098, 7.389, 21.987], [-3.706, 10.597, 22.119], [-4.448, 7.936, 21.964], [-0.688, 3.521, 22.14], [2.766, 6.768, 22.099], [1.991, 4.125, 22.071], [-2.575, 5.721, 22.128], [-3.333, 3.062, 22.098], [0.088, 6.228, 22.055], [-5.246, 5.265, 22.053], [-1.836, 8.421, 22.059]]}, "structure_relaxed_in_r2scan": {"lattice_angstrom": [[4.154, 5.92, 0.0], [-8.308, 5.92, 0.0], [0.865, -3.887, 40.059]], "species": ["Pt", "Pt", "Pt", "Pt", "Pt", "Pt", "Pt", "Pt", "Pt", "Pt", "As", "Ga", "Ga", "Pt", "Ga", "Ga", "Pt", "Pt", "Pt", "Pt", "Pt", "As", "Pt", "As", "Pt", "As", "Pt", "In", "As", "Pt", "Pt", "Pt", "In", "In", "As", "Ga", "Ga", "Ga", "As", "As", "As", "As", "In", "As", "In", "As", "In", "Ga", "As", "Ga", "As", "Ga", "As", "As", "In", "As", "In", "As", "In", "Ga", "As", "Ga", "As", "Ga", "As", "As", "In", "As", "In", "As", "In", "Ga", "As", "Ga", "As", "Ga", "As", "As", "As", "As", "In", "In", "In", "Ga", "As", "Ga", "Ga", "As", "As", "As", "As", "In", "Pt", "Pt", "In", "As", "Ga", "Pt", "In", "Pt", "Pt", "Pt", "Ga", "Pt", "Pt", "Pt", "As", "Pt", "Pt", "Ga", "Ga", "As", "Pt", "Pt", "Pt", "Pt", "Pt", "Pt", "Pt", "Pt", "Pt", "Ga", "As", "Pt", "Pt", "Pt", "Pt", "Pt", "Pt", "Pt", "Pt", "Pt", "Pt", "Pt", "Pt", "Pt", "Pt", "Pt", "Pt", "Pt", "Pt", "Pt", "Pt", "Pt", "Pt"], "cartesian_positions_angstrom": [[-4.94, 10.462, -15.822], [0.699, 4.032, -15.749], [-3.729, 5.372, -15.81], [1.594, 6.64, -15.805], [-0.334, 8.698, -15.755], [-1.145, 6.085, -15.626], [-3.14, 8.145, -15.534], [-6.457, 4.934, -15.678], [0.173, 1.357, -15.56], [-1.844, 3.378, -15.274], [-5.629, 7.295, -16.028], [-3.829, 10.236, -13.621], [-5.004, 4.409, -13.738], [1.939, 5.088, -13.532], [1.35, 7.696, -13.547], [0.366, 2.785, -13.515], [-1.171, 7.755, -13.43], [-3.5, 6.388, -13.381], [-0.783, 5.02, -12.861], [-5.448, 8.263, -13.714], [-2.274, 9.734, -11.813], [-2.924, 4.843, -11.689], [-1.231, 2.41, -11.635], [2.549, 5.938, -11.304], [0.18, 8.513, -11.183], [0.086, 6.092, -10.855], [1.516, 2.161, -11.207], [-4.1, 7.807, -11.176], [-6.497, 5.797, -10.448], [-4.23, 4.991, -9.601], [-4.173, 10.391, -9.525], [0.106, 4.265, -9.299], [-2.298, 3.138, -9.031], [-1.839, 8.928, -9.113], [-6.178, 8.971, -8.989], [-4.186, 11.694, -7.425], [0.008, 5.761, -7.356], [-4.17, 5.882, -7.346], [2.061, 7.188, -7.235], [-6.262, 7.269, -7.224], [-2.034, 7.193, -7.212], [-4.154, 4.557, -5.193], [-2.077, 8.88, -5.193], [-4.154, 10.478, -5.193], [-6.231, 8.88, -5.193], [0.0, 4.557, -5.193], [-2.077, 2.96, -5.193], [-4.154, 5.92, -3.116], [-2.077, 7.283, -3.116], [-8.308, 5.92, -3.116], [-6.231, 7.283, -3.116], [0.0, 5.92, -3.116], [2.077, 7.283, -3.116], [-4.154, 4.557, -1.038], [-2.077, 8.88, -1.038], [-4.154, 10.478, -1.038], [-6.231, 8.88, -1.038], [0.0, 4.557, -1.038], [-2.077, 2.96, -1.038], [-4.154, 5.92, 1.038], [-2.077, 7.283, 1.038], [-8.308, 5.92, 1.038], [-6.231, 7.283, 1.038], [0.0, 5.92, 1.038], [2.077, 7.283, 1.038], [-4.154, 4.557, 3.116], [-2.077, 8.88, 3.116], [-4.154, 10.478, 3.116], [-6.231, 8.88, 3.116], [0.0, 4.557, 3.116], [-2.077, 2.96, 3.116], [-4.154, 5.92, 5.193], [-2.077, 7.283, 5.193], [-8.308, 5.92, 5.193], [-6.231, 7.283, 5.193], [0.0, 5.92, 5.193], [2.077, 7.283, 5.193], [-4.172, 4.497, 7.198], [-0.031, 4.586, 7.258], [-4.145, 10.501, 7.287], [-6.24, 8.943, 7.198], [-2.077, 2.927, 7.32], [-2.117, 8.833, 7.35], [-4.15, 5.856, 9.223], [-6.248, 7.21, 9.179], [-0.029, 5.949, 9.334], [-4.198, 11.738, 9.458], [2.059, 7.315, 9.482], [-2.125, 7.297, 9.55], [-6.082, 9.072, 10.748], [-0.044, 4.137, 11.068], [-3.756, 4.578, 11.511], [-4.023, 10.47, 11.575], [-1.947, 2.635, 11.626], [-2.938, 8.064, 12.057], [2.781, 6.225, 12.45], [-6.469, 5.865, 12.73], [-5.612, 8.221, 12.915], [0.228, 7.323, 13.087], [0.995, 4.672, 13.229], [-1.817, 4.584, 13.658], [-4.198, 5.89, 13.827], [-0.394, 2.672, 14.361], [-3.35, 10.148, 14.511], [-1.978, 7.648, 14.478], [3.001, 6.184, 14.802], [-5.006, 3.898, 15.07], [-6.83, 6.975, 15.071], [-2.889, 2.569, 15.374], [-4.501, 8.035, 15.327], [1.655, 4.215, 15.578], [-1.524, 5.551, 15.894], [-0.428, 2.212, 16.886], [-0.89, 7.62, 17.07], [-3.352, 9.228, 17.284], [-3.476, 6.525, 17.07], [-5.101, 4.423, 17.42], [3.075, 5.325, 17.451], [0.259, 4.865, 17.518], [-6.003, 8.524, 17.359], [-2.366, 4.08, 17.636], [1.454, 7.279, 17.671], [-6.955, 6.132, 17.525], [-5.573, 6.804, 19.558], [-2.211, 10.008, 19.805], [-2.952, 7.362, 19.617], [0.806, 3.082, 19.68], [0.092, 0.394, 19.738], [-4.843, 9.538, 19.711], [-1.126, 5.231, 19.844], [-1.8, 2.502, 19.767], [1.554, 5.753, 19.783], [-3.765, 4.723, 19.836], [-0.322, 7.936, 19.685], [-7.082, 7.472, 21.965], [-3.716, 10.674, 22.09], [-4.449, 7.975, 21.922], [-0.657, 3.635, 22.092], [2.785, 6.843, 22.059], [2.002, 4.21, 22.028], [-2.59, 5.798, 22.082], [-3.304, 3.106, 22.035], [0.085, 6.33, 22.012], [-5.25, 5.279, 22.123], [-1.847, 8.452, 22.002]]}}, {"contact_face": "(111)", "contact_strains_percent": [2.8, -2.9], "area_angstrom2": 73.8, "formula": "As38Ga23In18Pt65", "electron_barrier_eV": 0.04, "hole_barrier_eV": 0.48, "interface_energy_J_per_m2": -0.59, "depth_of_the_deepest_atom_whose_bonding_differs_from_the_bulks_angstrom": 4.2, "k_mesh": [4, 4, 1], "largest_force_eV_per_angstrom": 0.066, "relaxation_settled": true, "thickest_mixed_layer_angstrom": 4.4, "contact_atoms": 65, "contact_atoms_over_3.6_angstrom_from_the_semiconductors": 22, "structure_from_the_learned_potential": {"lattice_angstrom": [[4.154, 5.92, 0.0], [-8.308, 5.92, 0.0], [-3.977, -0.346, 39.555]], "species": ["Pt", "Pt", "Pt", "Pt", "Pt", "Pt", "Pt", "Pt", "Pt", "Pt", "Pt", "As", "Ga", "Ga", "Ga", "Ga", "As", "Pt", "Pt", "Pt", "Pt", "Pt", "Pt", "Pt", "Pt", "In", "As", "In", "As", "Pt", "As", "In", "Pt", "Pt", "Ga", "Ga", "As", "As", "Ga", "As", "As", "In", "As", "In", "As", "In", "Ga", "As", "Ga", "As", "Ga", "As", "As", "In", "As", "In", "As", "In", "Ga", "As", "Ga", "As", "Ga", "As", "As", "In", "As", "In", "As", "In", "Ga", "As", "Ga", "As", "Ga", "As", "As", "As", "As", "In", "In", "In", "Ga", "Ga", "As", "As", "Ga", "As", "As", "In", "As", "Pt", "In", "Pt", "Ga", "As", "In", "Pt", "Pt", "Pt", "Pt", "Pt", "Pt", "Pt", "Pt", "As", "As", "Ga", "Ga", "Ga", "As", "Pt", "Pt", "Pt", "Pt", "Pt", "Pt", "Pt", "Pt", "Pt", "Pt", "Pt", "Pt", "Pt", "Pt", "Pt", "Pt", "Pt", "Pt", "Pt", "Pt", "Pt", "Pt", "Pt", "Pt", "Pt", "Pt", "Pt", "Pt", "Pt", "Pt", "Pt", "Pt", "Pt"], "cartesian_positions_angstrom": [[-2.456, 7.984, -15.392], [-1.731, 2.602, -15.351], [-1.231, -0.073, -15.157], [0.213, 6.862, -15.383], [-6.961, 4.783, -15.159], [-5.124, 9.056, -15.201], [-2.061, 5.293, -15.166], [-4.313, 3.653, -15.32], [0.542, 4.116, -15.058], [-4.69, 6.356, -14.947], [0.059, 1.801, -13.497], [1.456, 5.4, -13.198], [-1.366, 7.179, -13.354], [-4.017, 11.155, -13.015], [-5.341, 4.526, -13.247], [-1.329, 3.943, -13.088], [-5.797, 7.777, -13.236], [-2.966, 1.933, -12.977], [-3.394, 8.687, -12.871], [-3.131, 5.505, -12.437], [-5.651, 9.786, -11.561], [-0.375, 6.033, -11.382], [-7.009, 6.686, -11.25], [-0.82, 8.902, -11.37], [-0.08, 3.154, -11.042], [-2.962, 7.474, -10.444], [-4.515, 11.27, -9.95], [-2.546, 2.211, -10.246], [-5.703, 4.929, -10.134], [-3.408, 4.963, -9.583], [-0.961, 4.698, -9.394], [-6.157, 8.536, -9.266], [1.423, 5.476, -9.241], [-3.21, 9.604, -8.735], [-3.967, 11.686, -7.271], [-3.898, 5.835, -7.316], [2.27, 7.283, -7.563], [-2.123, 7.585, -7.425], [0.013, 6.13, -7.168], [-6.072, 7.13, -7.128], [-4.154, 4.557, -5.193], [-2.077, 8.88, -5.193], [-4.154, 10.478, -5.193], [-6.231, 8.88, -5.193], [0.0, 4.557, -5.193], [-2.077, 2.96, -5.193], [-4.154, 5.92, -3.116], [-2.077, 7.283, -3.116], [-8.308, 5.92, -3.116], [-6.231, 7.283, -3.116], [0.0, 5.92, -3.116], [2.077, 7.283, -3.116], [-4.154, 4.557, -1.038], [-2.077, 8.88, -1.038], [-4.154, 10.478, -1.038], [-6.231, 8.88, -1.038], [0.0, 4.557, -1.038], [-2.077, 2.96, -1.038], [-4.154, 5.92, 1.038], [-2.077, 7.283, 1.038], [-8.308, 5.92, 1.038], [-6.231, 7.283, 1.038], [0.0, 5.92, 1.038], [2.077, 7.283, 1.038], [-4.154, 4.557, 3.116], [-2.077, 8.88, 3.116], [-4.154, 10.478, 3.116], [-6.231, 8.88, 3.116], [0.0, 4.557, 3.116], [-2.077, 2.96, 3.116], [-4.154, 5.92, 5.193], [-2.077, 7.283, 5.193], [-8.308, 5.92, 5.193], [-6.231, 7.283, 5.193], [0.0, 5.92, 5.193], [2.077, 7.283, 5.193], [-4.209, 4.433, 7.113], [0.038, 4.551, 7.219], [-4.16, 10.52, 7.378], [-2.053, 2.983, 7.265], [-6.196, 8.861, 7.324], [-2.161, 8.791, 7.349], [-4.201, 5.898, 9.005], [0.254, 5.897, 9.245], [-6.227, 7.268, 9.452], [2.124, 7.484, 9.445], [-4.216, 11.808, 9.582], [-2.091, 7.074, 9.464], [-4.763, 4.354, 10.915], [-3.096, 9.038, 11.092], [1.164, 4.504, 11.208], [-5.889, 8.288, 11.649], [-2.535, 2.964, 11.72], [-4.85, 10.934, 11.84], [-1.468, 6.33, 12.28], [-5.264, 6.086, 12.544], [0.04, 1.456, 12.74], [-0.776, 8.637, 12.867], [-0.515, 4.169, 12.923], [-3.461, 7.471, 13.365], [-2.643, 10.506, 13.776], [1.682, 2.928, 14.386], [3.181, 5.496, 14.588], [-2.688, 3.532, 14.69], [-0.88, 6.739, 14.826], [-4.325, 9.124, 15.026], [1.519, 7.08, 15.122], [-1.0, 9.426, 15.354], [-0.23, 4.163, 15.418], [-7.053, 6.488, 15.36], [-3.13, 5.877, 15.205], [-6.062, 4.911, 17.246], [1.544, 4.357, 17.262], [-3.387, 3.769, 17.393], [3.773, 5.963, 17.324], [-1.112, 5.446, 17.376], [-4.127, 9.175, 17.37], [-6.39, 7.632, 17.366], [-0.766, 2.717, 17.396], [1.187, 7.026, 17.484], [-1.505, 8.096, 17.39], [-3.788, 6.479, 17.387], [-5.43, 6.328, 19.648], [-5.811, 9.037, 19.686], [-0.12, 4.179, 19.685], [-2.737, 5.23, 19.733], [-3.533, 10.635, 19.685], [2.148, 5.781, 19.78], [-0.468, 6.869, 19.76], [-3.158, 7.933, 19.68], [0.236, 1.474, 19.681], [-2.387, 2.55, 19.818], [-0.879, 9.562, 19.667], [-4.819, 7.779, 21.912], [3.102, 4.569, 22.052], [0.5, 5.646, 22.112], [-2.098, 6.687, 21.958], [-7.128, 6.154, 21.998], [-1.435, 1.29, 22.168], [0.182, 8.304, 22.136], [-2.505, 9.397, 21.938], [0.811, 2.955, 21.975], [-1.768, 4.001, 22.092], [-4.429, 5.062, 21.974]]}, "structure_relaxed_in_r2scan": {"lattice_angstrom": [[4.154, 5.92, 0.0], [-8.308, 5.92, 0.0], [-3.931, -0.336, 39.492]], "species": ["Pt", "Pt", "Pt", "Pt", "Pt", "Pt", "Pt", "Pt", "Pt", "Pt", "Pt", "As", "Ga", "Ga", "Ga", "Ga", "As", "Pt", "Pt", "Pt", "Pt", "Pt", "Pt", "Pt", "Pt", "In", "As", "In", "As", "Pt", "As", "In", "Pt", "Pt", "Ga", "Ga", "As", "As", "Ga", "As", "As", "In", "As", "In", "As", "In", "Ga", "As", "Ga", "As", "Ga", "As", "As", "In", "As", "In", "As", "In", "Ga", "As", "Ga", "As", "Ga", "As", "As", "In", "As", "In", "As", "In", "Ga", "As", "Ga", "As", "Ga", "As", "As", "As", "As", "In", "In", "In", "Ga", "Ga", "As", "As", "Ga", "As", "As", "In", "As", "Pt", "In", "Pt", "Ga", "As", "In", "Pt", "Pt", "Pt", "Pt", "Pt", "Pt", "Pt", "Pt", "As", "As", "Ga", "Ga", "Ga", "As", "Pt", "Pt", "Pt", "Pt", "Pt", "Pt", "Pt", "Pt", "Pt", "Pt", "Pt", "Pt", "Pt", "Pt", "Pt", "Pt", "Pt", "Pt", "Pt", "Pt", "Pt", "Pt", "Pt", "Pt", "Pt", "Pt", "Pt", "Pt", "Pt", "Pt", "Pt", "Pt", "Pt"], "cartesian_positions_angstrom": [[-2.486, 7.947, -15.364], [-1.707, 2.58, -15.339], [-1.237, -0.112, -15.117], [0.196, 6.841, -15.407], [-6.951, 4.777, -15.152], [-5.103, 8.997, -15.184], [-2.066, 5.256, -15.194], [-4.325, 3.649, -15.331], [0.601, 4.082, -15.011], [-4.74, 6.345, -14.901], [0.182, 1.771, -13.505], [1.513, 5.255, -13.106], [-1.336, 7.1, -13.37], [-3.978, 11.148, -12.988], [-5.348, 4.462, -13.222], [-1.268, 3.851, -13.097], [-5.718, 7.813, -13.079], [-2.887, 1.771, -13.025], [-3.347, 8.669, -12.846], [-3.094, 5.39, -12.535], [-5.54, 9.886, -11.41], [-0.298, 5.937, -11.398], [-6.944, 6.633, -11.209], [-0.716, 8.787, -11.406], [-0.027, 3.068, -11.025], [-2.84, 7.227, -10.545], [-4.365, 11.3, -9.626], [-2.466, 2.092, -10.291], [-5.694, 4.788, -10.181], [-3.433, 4.799, -9.555], [-0.956, 4.63, -9.426], [-6.083, 8.46, -9.244], [1.479, 5.373, -9.187], [-3.174, 9.275, -8.938], [-4.108, 11.892, -7.182], [-3.933, 5.802, -7.341], [2.099, 7.331, -7.525], [-2.158, 7.516, -7.391], [-0.064, 6.076, -7.202], [-6.098, 7.11, -7.083], [-4.154, 4.557, -5.193], [-2.077, 8.88, -5.193], [-4.154, 10.478, -5.193], [-6.231, 8.88, -5.193], [0.0, 4.557, -5.193], [-2.077, 2.96, -5.193], [-4.154, 5.92, -3.116], [-2.077, 7.283, -3.116], [-8.308, 5.92, -3.116], [-6.231, 7.283, -3.116], [0.0, 5.92, -3.116], [2.077, 7.283, -3.116], [-4.154, 4.557, -1.038], [-2.077, 8.88, -1.038], [-4.154, 10.478, -1.038], [-6.231, 8.88, -1.038], [0.0, 4.557, -1.038], [-2.077, 2.96, -1.038], [-4.154, 5.92, 1.038], [-2.077, 7.283, 1.038], [-8.308, 5.92, 1.038], [-6.231, 7.283, 1.038], [0.0, 5.92, 1.038], [2.077, 7.283, 1.038], [-4.154, 4.557, 3.116], [-2.077, 8.88, 3.116], [-4.154, 10.478, 3.116], [-6.231, 8.88, 3.116], [0.0, 4.557, 3.116], [-2.077, 2.96, 3.116], [-4.154, 5.92, 5.193], [-2.077, 7.283, 5.193], [-8.308, 5.92, 5.193], [-6.231, 7.283, 5.193], [0.0, 5.92, 5.193], [2.077, 7.283, 5.193], [-4.198, 4.444, 7.106], [0.044, 4.543, 7.201], [-4.157, 10.539, 7.386], [-2.055, 2.972, 7.276], [-6.181, 8.864, 7.324], [-2.152, 8.804, 7.342], [-4.148, 5.9, 9.019], [0.276, 5.89, 9.232], [-6.209, 7.264, 9.439], [2.115, 7.513, 9.487], [-4.202, 11.822, 9.642], [-2.045, 7.093, 9.45], [-4.849, 4.366, 10.851], [-3.133, 9.01, 11.141], [1.164, 4.462, 11.187], [-5.911, 8.255, 11.669], [-2.588, 3.068, 11.737], [-4.875, 10.929, 11.887], [-1.45, 6.345, 12.263], [-5.309, 6.043, 12.525], [0.008, 1.454, 12.768], [-0.832, 8.662, 12.885], [-0.504, 4.193, 12.899], [-3.483, 7.378, 13.348], [-2.67, 10.562, 13.826], [1.659, 2.973, 14.376], [3.104, 5.48, 14.604], [-2.725, 3.49, 14.672], [-0.933, 6.776, 14.806], [-4.318, 9.102, 15.002], [1.46, 7.057, 15.141], [-1.044, 9.407, 15.378], [-0.303, 4.107, 15.43], [-7.135, 6.532, 15.409], [-3.135, 5.826, 15.213], [-6.104, 4.89, 17.261], [1.484, 4.33, 17.292], [-3.419, 3.754, 17.399], [3.711, 5.937, 17.347], [-1.133, 5.448, 17.376], [-4.16, 9.159, 17.364], [-6.421, 7.615, 17.419], [-0.805, 2.711, 17.438], [1.153, 7.025, 17.508], [-1.528, 8.084, 17.415], [-3.82, 6.454, 17.38], [-5.432, 6.326, 19.637], [-5.799, 9.044, 19.683], [-0.115, 4.19, 19.706], [-2.727, 5.24, 19.721], [-3.522, 10.638, 19.69], [2.158, 5.786, 19.782], [-0.461, 6.873, 19.777], [-3.161, 7.929, 19.662], [0.234, 1.486, 19.702], [-2.393, 2.559, 19.81], [-0.87, 9.558, 19.665], [-4.764, 7.78, 21.872], [3.153, 4.578, 22.01], [0.541, 5.672, 22.112], [-2.062, 6.694, 21.933], [-7.069, 6.159, 21.951], [-1.373, 1.308, 22.115], [0.245, 8.325, 22.108], [-2.467, 9.385, 21.912], [0.872, 2.976, 21.952], [-1.715, 4.023, 22.054], [-4.401, 5.05, 21.914]]}}, {"contact_face": "(110)", "contact_strains_percent": [0.2, -0.6], "area_angstrom2": 98.4, "formula": "As48Ga24In24Pt79", "electron_barrier_eV": 0.18, "hole_barrier_eV": 0.34, "interface_energy_J_per_m2": -0.45, "depth_of_the_deepest_atom_whose_bonding_differs_from_the_bulks_angstrom": 4.3, "k_mesh": [4, 2, 1], "largest_force_eV_per_angstrom": 0.084, "relaxation_settled": true, "thickest_mixed_layer_angstrom": 5.5, "contact_atoms": 79, "contact_atoms_over_3.6_angstrom_from_the_semiconductors": 22, "structure_from_the_learned_potential": {"lattice_angstrom": [[8.308, 0.0, 0.0], [0.0, 11.84, 0.0], [-1.659, 2.826, 36.027]], "species": ["Pt", "Pt", "Pt", "Pt", "Pt", "Pt", "Pt", "Pt", "Pt", "Ga", "Ga", "Pt", "Pt", "Pt", "Pt", "Pt", "Pt", "Pt", "As", "Ga", "As", "Pt", "Pt", "As", "Ga", "Pt", "Pt", "Pt", "As", "Pt", "Pt", "Pt", "Pt", "In", "As", "In", "As", "Pt", "In", "As", "As", "In", "Pt", "Ga", "Ga", "Ga", "Ga", "As", "As", "As", "As", "As", "In", "As", "In", "As", "In", "As", "In", "Ga", "As", "Ga", "As", "Ga", "As", "Ga", "As", "As", "In", "As", "In", "As", "In", "As", "In", "Ga", "As", "Ga", "As", "Ga", "As", "Ga", "As", "As", "In", "As", "In", "As", "In", "As", "In", "Ga", "As", "Ga", "As", "Ga", "As", "Ga", "As", "As", "As", "As", "As", "In", "In", "In", "In", "Ga", "Ga", "As", "As", "Pt", "Pt", "Pt", "Pt", "Pt", "Pt", "Pt", "As", "Pt", "As", "As", "Ga", "As", "In", "Pt", "Pt", "Pt", "As", "As", "Pt", "Pt", "Pt", "Pt", "In", "In", "In", "Pt", "Ga", "Pt", "Pt", "Pt", "Pt", "Pt", "Pt", "Pt", "Pt", "Pt", "Pt", "Pt", "Pt", "Pt", "Pt", "Pt", "Pt", "Pt", "Pt", "Pt", "Pt", "Pt", "Pt", "Pt", "Pt", "Pt", "Pt", "Pt", "Pt", "Pt", "Pt", "Pt", "Pt", "Pt", "Pt", "Pt", "Pt"], "cartesian_positions_angstrom": [[6.892, 11.439, -15.426], [6.892, 7.434, -15.277], [1.336, 3.359, -15.213], [6.889, 3.385, -15.186], [4.086, 7.412, -15.119], [4.093, 11.442, -15.325], [4.152, 3.421, -15.294], [1.382, 7.568, -15.076], [1.331, 11.433, -15.24], [2.714, 1.316, -13.962], [2.783, 9.642, -14.07], [5.329, 9.51, -13.918], [0.048, 5.466, -13.892], [2.771, 5.261, -13.862], [0.013, 9.578, -13.756], [5.628, 5.291, -13.639], [5.248, 1.523, -13.67], [-0.013, 1.388, -13.538], [6.672, 11.374, -13.018], [7.474, 3.531, -12.648], [0.851, 7.418, -12.555], [1.915, 3.164, -12.392], [6.769, 7.638, -12.496], [4.127, 6.902, -12.696], [4.366, 3.462, -12.389], [1.906, 9.692, -11.773], [4.558, 8.892, -11.322], [7.681, 10.303, -10.96], [0.133, 0.838, -11.113], [5.002, -0.059, -11.285], [2.465, 0.672, -11.409], [2.154, 5.848, -11.131], [6.131, 4.408, -10.793], [6.255, 6.968, -10.021], [0.193, 4.825, -9.734], [6.086, 1.956, -9.891], [5.545, 10.195, -9.468], [3.123, 10.647, -9.47], [2.571, 7.98, -9.623], [3.941, 4.808, -9.583], [0.759, 10.494, -8.903], [2.082, 2.829, -9.648], [7.35, 8.82, -8.501], [3.924, 11.742, -7.341], [0.064, 5.75, -7.365], [8.27, 12.018, -7.131], [4.072, 5.825, -7.28], [6.086, 1.296, -7.333], [6.27, 7.089, -7.165], [2.054, 7.208, -7.203], [2.035, 1.522, -7.313], [0.0, 10.478, -5.193], [6.231, 8.88, -5.193], [0.0, 4.557, -5.193], [6.231, 2.96, -5.193], [4.154, 10.478, -5.193], [2.077, 8.88, -5.193], [4.154, 4.557, -5.193], [2.077, 2.96, -5.193], [0.0, 0.0, -3.116], [6.231, 7.283, -3.116], [0.0, 5.92, -3.116], [6.231, 1.363, -3.116], [4.154, 0.0, -3.116], [2.077, 7.283, -3.116], [4.154, 5.92, -3.116], [2.077, 1.363, -3.116], [0.0, 10.478, -1.038], [6.231, 8.88, -1.038], [0.0, 4.557, -1.038], [6.231, 2.96, -1.038], [4.154, 10.478, -1.038], [2.077, 8.88, -1.038], [4.154, 4.557, -1.038], [2.077, 2.96, -1.038], [0.0, 0.0, 1.038], [6.231, 7.283, 1.038], [0.0, 5.92, 1.038], [6.231, 1.363, 1.038], [4.154, 0.0, 1.038], [2.077, 7.283, 1.038], [4.154, 5.92, 1.038], [2.077, 1.363, 1.038], [0.0, 10.478, 3.116], [6.231, 8.88, 3.116], [0.0, 4.557, 3.116], [6.231, 2.96, 3.116], [4.154, 10.478, 3.116], [2.077, 8.88, 3.116], [4.154, 4.557, 3.116], [2.077, 2.96, 3.116], [0.0, 0.0, 5.193], [6.231, 7.283, 5.193], [0.0, 5.92, 5.193], [6.231, 1.363, 5.193], [4.154, 0.0, 5.193], [2.077, 7.283, 5.193], [4.154, 5.92, 5.193], [2.077, 1.363, 5.193], [8.248, 4.338, 6.957], [4.144, 4.424, 7.117], [-0.015, 10.276, 7.106], [4.13, 10.435, 7.31], [2.055, 2.832, 7.485], [6.174, 2.703, 7.438], [2.069, 8.666, 7.488], [6.145, 8.699, 7.491], [-0.16, 6.037, 8.652], [0.073, 11.862, 8.889], [4.172, 5.775, 9.176], [4.719, 11.548, 9.496], [6.198, 7.227, 9.706], [1.945, 7.006, 9.53], [6.472, 1.448, 9.763], [2.506, 4.363, 10.413], [0.989, 2.099, 9.782], [6.39, 4.39, 9.655], [5.311, 9.687, 11.074], [2.547, 12.325, 10.688], [1.073, 10.377, 10.895], [8.287, 8.141, 10.565], [8.427, 4.164, 11.016], [3.038, 8.766, 10.961], [7.161, 11.502, 11.464], [4.859, 3.006, 11.386], [2.513, 6.421, 12.193], [7.995, 6.342, 12.25], [7.656, 2.196, 12.191], [4.91, 6.014, 12.621], [4.413, 10.933, 13.076], [3.442, 1.278, 12.86], [3.966, 8.451, 13.416], [3.438, 4.081, 13.43], [6.492, 12.173, 13.757], [1.006, 12.202, 13.59], [1.237, 8.396, 13.625], [6.625, 8.408, 13.499], [6.496, 4.321, 13.589], [0.955, 4.398, 13.906], [5.119, 2.358, 14.952], [8.04, 10.184, 14.993], [2.48, 6.3, 15.008], [2.524, 10.4, 14.955], [7.958, 2.407, 14.964], [7.99, 6.363, 15.046], [5.216, 6.37, 15.019], [5.261, 10.213, 15.219], [2.384, 2.306, 15.154], [3.831, 4.322, 16.434], [3.837, 12.251, 16.529], [3.842, 8.293, 16.491], [1.042, 4.352, 16.493], [1.046, 12.189, 16.491], [1.088, 8.307, 16.507], [6.564, 4.344, 16.45], [6.593, 12.237, 16.507], [6.639, 8.279, 16.561], [2.426, 2.368, 17.916], [2.456, 10.233, 17.949], [2.456, 6.331, 17.856], [7.977, 2.366, 17.855], [8.014, 10.254, 17.978], [7.998, 6.306, 17.923], [5.204, 2.39, 17.864], [5.222, 10.228, 17.978], [5.216, 6.31, 17.876], [1.058, 12.234, 19.348], [1.075, 8.275, 19.401], [1.052, 4.339, 19.343], [6.614, 12.232, 19.315], [6.619, 8.248, 19.369], [6.599, 4.366, 19.291], [3.831, 12.193, 19.346], [3.859, 8.259, 19.388], [3.843, 4.388, 19.289]]}, "structure_relaxed_in_r2scan": {"lattice_angstrom": [[8.308, 0.0, 0.0], [0.0, 11.84, 0.0], [-1.675, 2.837, 36.029]], "species": ["Pt", "Pt", "Pt", "Pt", "Pt", "Pt", "Pt", "Pt", "Pt", "Ga", "Ga", "Pt", "Pt", "Pt", "Pt", "Pt", "Pt", "Pt", "As", "Ga", "As", "Pt", "Pt", "As", "Ga", "Pt", "Pt", "Pt", "As", "Pt", "Pt", "Pt", "Pt", "In", "As", "In", "As", "Pt", "In", "As", "As", "In", "Pt", "Ga", "Ga", "Ga", "Ga", "As", "As", "As", "As", "As", "In", "As", "In", "As", "In", "As", "In", "Ga", "As", "Ga", "As", "Ga", "As", "Ga", "As", "As", "In", "As", "In", "As", "In", "As", "In", "Ga", "As", "Ga", "As", "Ga", "As", "Ga", "As", "As", "In", "As", "In", "As", "In", "As", "In", "Ga", "As", "Ga", "As", "Ga", "As", "Ga", "As", "As", "As", "As", "As", "In", "In", "In", "In", "Ga", "Ga", "As", "As", "Pt", "Pt", "Pt", "Pt", "Pt", "Pt", "Pt", "As", "Pt", "As", "As", "Ga", "As", "In", "Pt", "Pt", "Pt", "As", "As", "Pt", "Pt", "Pt", "Pt", "In", "In", "In", "Pt", "Ga", "Pt", "Pt", "Pt", "Pt", "Pt", "Pt", "Pt", "Pt", "Pt", "Pt", "Pt", "Pt", "Pt", "Pt", "Pt", "Pt", "Pt", "Pt", "Pt", "Pt", "Pt", "Pt", "Pt", "Pt", "Pt", "Pt", "Pt", "Pt", "Pt", "Pt", "Pt", "Pt", "Pt", "Pt", "Pt", "Pt"], "cartesian_positions_angstrom": [[6.889, 11.411, -15.452], [6.881, 7.419, -15.333], [1.324, 3.326, -15.229], [6.882, 3.404, -15.262], [4.094, 7.377, -15.152], [4.089, 11.429, -15.328], [4.136, 3.408, -15.294], [1.384, 7.533, -15.112], [1.341, 11.424, -15.244], [2.738, 1.3, -13.966], [2.77, 9.586, -14.132], [5.322, 9.504, -13.955], [0.017, 5.462, -13.958], [2.714, 5.217, -13.862], [-0.001, 9.552, -13.783], [5.615, 5.281, -13.664], [5.303, 1.529, -13.723], [-0.036, 1.407, -13.595], [6.661, 11.362, -13.04], [7.437, 3.533, -12.704], [0.81, 7.38, -12.592], [1.93, 3.119, -12.401], [6.728, 7.65, -12.556], [4.091, 6.865, -12.726], [4.367, 3.453, -12.433], [1.921, 9.69, -11.818], [4.519, 8.851, -11.355], [7.711, 10.354, -11.003], [0.118, 0.888, -11.161], [4.973, -0.061, -11.301], [2.445, 0.651, -11.403], [2.183, 5.914, -11.105], [6.134, 4.39, -10.821], [6.244, 6.939, -10.086], [0.224, 4.843, -9.742], [6.055, 1.947, -9.906], [5.511, 10.174, -9.521], [3.088, 10.705, -9.47], [2.49, 8.055, -9.604], [3.959, 4.825, -9.568], [0.721, 10.494, -8.91], [2.106, 2.825, -9.663], [7.348, 8.766, -8.596], [3.92, 11.739, -7.33], [0.098, 5.743, -7.368], [8.269, 12.024, -7.125], [4.136, 5.839, -7.277], [6.079, 1.3, -7.329], [6.328, 7.097, -7.154], [2.102, 7.199, -7.187], [2.03, 1.537, -7.318], [0.0, 10.478, -5.193], [6.231, 8.88, -5.193], [0.0, 4.557, -5.193], [6.231, 2.96, -5.193], [4.154, 10.478, -5.193], [2.077, 8.88, -5.193], [4.154, 4.557, -5.193], [2.077, 2.96, -5.193], [0.0, 0.0, -3.116], [6.231, 7.283, -3.116], [0.0, 5.92, -3.116], [6.231, 1.363, -3.116], [4.154, 0.0, -3.116], [2.077, 7.283, -3.116], [4.154, 5.92, -3.116], [2.077, 1.363, -3.116], [0.0, 10.478, -1.038], [6.231, 8.88, -1.038], [0.0, 4.557, -1.038], [6.231, 2.96, -1.038], [4.154, 10.478, -1.038], [2.077, 8.88, -1.038], [4.154, 4.557, -1.038], [2.077, 2.96, -1.038], [0.0, 0.0, 1.038], [6.231, 7.283, 1.038], [0.0, 5.92, 1.038], [6.231, 1.363, 1.038], [4.154, 0.0, 1.038], [2.077, 7.283, 1.038], [4.154, 5.92, 1.038], [2.077, 1.363, 1.038], [0.0, 10.478, 3.116], [6.231, 8.88, 3.116], [0.0, 4.557, 3.116], [6.231, 2.96, 3.116], [4.154, 10.478, 3.116], [2.077, 8.88, 3.116], [4.154, 4.557, 3.116], [2.077, 2.96, 3.116], [0.0, 0.0, 5.193], [6.231, 7.283, 5.193], [0.0, 5.92, 5.193], [6.231, 1.363, 5.193], [4.154, 0.0, 5.193], [2.077, 7.283, 5.193], [4.154, 5.92, 5.193], [2.077, 1.363, 5.193], [8.317, 4.358, 6.945], [4.172, 4.426, 7.107], [-0.0, 10.282, 7.114], [4.146, 10.428, 7.281], [2.104, 2.827, 7.523], [6.239, 2.763, 7.452], [2.091, 8.669, 7.479], [6.162, 8.712, 7.501], [-0.142, 5.98, 8.716], [0.06, 11.856, 8.908], [4.162, 5.772, 9.162], [4.713, 11.538, 9.47], [6.178, 7.233, 9.725], [1.984, 6.981, 9.508], [6.465, 1.432, 9.772], [2.481, 4.376, 10.398], [0.998, 2.088, 9.804], [6.412, 4.426, 9.73], [5.285, 9.696, 11.056], [2.544, 12.279, 10.667], [1.06, 10.351, 10.918], [8.312, 8.062, 10.578], [8.426, 4.112, 11.071], [3.01, 8.768, 11.007], [7.153, 11.47, 11.461], [4.811, 2.994, 11.332], [2.536, 6.416, 12.202], [8.028, 6.306, 12.314], [7.646, 2.133, 12.208], [4.937, 6.008, 12.6], [4.382, 10.962, 13.078], [3.397, 1.295, 12.816], [3.95, 8.482, 13.422], [3.447, 4.065, 13.443], [6.479, 12.14, 13.759], [0.999, 12.186, 13.607], [1.233, 8.346, 13.687], [6.611, 8.385, 13.515], [6.457, 4.293, 13.592], [0.943, 4.378, 13.94], [5.1, 2.339, 14.943], [8.019, 10.172, 14.999], [2.464, 6.245, 15.044], [2.503, 10.392, 14.976], [7.949, 2.397, 14.974], [7.977, 6.349, 15.1], [5.191, 6.347, 15.015], [5.227, 10.198, 15.225], [2.37, 2.284, 15.134], [3.82, 4.3, 16.44], [3.823, 12.242, 16.508], [3.813, 8.266, 16.474], [1.034, 4.328, 16.526], [1.03, 12.175, 16.504], [1.067, 8.304, 16.526], [6.56, 4.321, 16.442], [6.582, 12.232, 16.49], [6.612, 8.275, 16.554], [2.438, 2.356, 17.909], [2.442, 10.209, 17.947], [2.438, 6.316, 17.877], [7.982, 2.348, 17.848], [7.992, 10.244, 17.99], [7.979, 6.298, 17.92], [5.198, 2.369, 17.841], [5.209, 10.244, 17.952], [5.199, 6.301, 17.854], [1.054, 12.24, 19.328], [1.038, 8.246, 19.404], [1.043, 4.331, 19.342], [6.611, 12.238, 19.304], [6.596, 8.247, 19.326], [6.592, 4.336, 19.275], [3.812, 12.196, 19.312], [3.827, 8.253, 19.362], [3.828, 4.371, 19.283]]}}, {"contact_face": "(111)", "contact_strains_percent": [-0.6, -1.8], "area_angstrom2": 98.4, "formula": "As52Ga26In28Pt91", "electron_barrier_eV": 0.03, "hole_barrier_eV": 0.49, "interface_energy_J_per_m2": -0.49, "depth_of_the_deepest_atom_whose_bonding_differs_from_the_bulks_angstrom": 4.3, "k_mesh": [4, 2, 1], "largest_force_eV_per_angstrom": 0.086, "relaxation_settled": true, "thickest_mixed_layer_angstrom": 5.7, "contact_atoms": 91, "contact_atoms_over_3.6_angstrom_from_the_semiconductors": 30, "structure_from_the_learned_potential": {"lattice_angstrom": [[-8.308, 0.0, 0.0], [-4.154, -11.84, 0.0], [-1.634, -4.607, 40.558]], "species": ["Pt", "Pt", "Pt", "Pt", "Pt", "Pt", "Pt", "Pt", "Pt", "Pt", "Pt", "Pt", "Pt", "Pt", "As", "As", "As", "As", "Ga", "Ga", "As", "Pt", "Pt", "Pt", "Pt", "Pt", "Pt", "Pt", "In", "Pt", "Pt", "Pt", "In", "Pt", "Pt", "In", "Ga", "As", "Pt", "In", "Ga", "As", "Pt", "Pt", "Pt", "Pt", "Ga", "As", "As", "As", "As", "As", "In", "In", "In", "In", "Ga", "Ga", "Ga", "Ga", "As", "As", "As", "As", "As", "In", "As", "In", "As", "In", "As", "In", "Ga", "As", "Ga", "As", "Ga", "As", "Ga", "As", "As", "In", "As", "In", "As", "In", "As", "In", "Ga", "As", "Ga", "As", "Ga", "As", "Ga", "As", "As", "In", "As", "In", "As", "In", "As", "In", "Ga", "As", "Ga", "As", "Ga", "As", "Ga", "As", "As", "As", "As", "As", "In", "In", "In", "Pt", "Pt", "In", "Ga", "Ga", "As", "As", "As", "Pt", "As", "Pt", "Pt", "Pt", "Pt", "As", "As", "Ga", "Ga", "Pt", "Pt", "Pt", "In", "Pt", "Pt", "In", "Pt", "In", "In", "Pt", "As", "Pt", "Ga", "As", "Pt", "Pt", "Pt", "Pt", "Pt", "Pt", "Pt", "Pt", "Pt", "Pt", "Pt", "Pt", "Pt", "Pt", "Pt", "Pt", "Pt", "Pt", "Pt", "Pt", "Pt", "Pt", "Pt", "Pt", "Pt", "Pt", "Pt", "Pt", "Pt", "Pt", "Pt", "Pt", "Pt", "Pt", "Pt", "Pt", "Pt", "Pt", "Pt", "Pt", "Pt", "Pt", "Pt", "Pt", "Pt"], "cartesian_positions_angstrom": [[-5.232, -10.831, -18.153], [-7.912, -5.993, -18.252], [-9.392, -8.357, -18.118], [-5.149, -6.089, -18.155], [-3.747, -3.684, -18.023], [-6.614, -8.389, -18.161], [-9.348, -3.708, -17.987], [-7.986, -1.364, -17.982], [-10.735, -10.794, -17.937], [-2.412, -1.352, -17.87], [-6.556, -3.697, -17.95], [-3.785, -8.345, -17.923], [-7.982, -10.808, -17.89], [-5.176, -1.356, -17.74], [-8.861, -6.832, -16.294], [-4.591, -4.92, -16.186], [-5.491, -9.362, -16.211], [-6.825, -0.626, -16.025], [-10.499, -9.23, -16.019], [-3.696, -0.682, -15.816], [-9.069, -3.646, -15.627], [-0.853, 0.071, -15.587], [-7.807, -8.925, -15.577], [-2.294, -5.52, -15.287], [-6.82, -4.333, -15.236], [-4.091, -7.656, -15.171], [-2.099, -2.1, -14.377], [-7.07, -11.1, -13.936], [-6.807, -7.003, -13.86], [-4.578, -5.202, -13.749], [-9.646, -9.894, -13.8], [-7.615, -1.634, -13.74], [-4.028, -9.998, -13.696], [-4.669, -2.021, -13.533], [-8.708, -5.108, -13.159], [-10.382, -7.257, -13.088], [-6.455, -3.666, -12.784], [-6.031, -0.123, -12.564], [-4.65, -7.665, -12.272], [-2.799, -3.855, -12.256], [-1.398, -0.881, -12.318], [-7.762, -9.47, -12.106], [-3.775, -0.082, -11.499], [-5.531, -10.34, -11.554], [-8.613, -2.945, -11.288], [-5.282, -5.146, -11.125], [-7.785, -5.5, -10.926], [-11.662, -11.016, -10.699], [-4.29, -6.975, -9.636], [-7.862, -1.309, -9.439], [-4.016, -1.267, -9.394], [-8.325, -7.301, -9.315], [-5.885, -3.154, -9.508], [-6.144, -8.835, -9.398], [-10.574, -8.76, -9.398], [-2.007, -2.928, -9.282], [-4.212, -5.921, -7.289], [-8.313, -5.943, -7.249], [-4.144, 0.009, -7.279], [-8.304, 0.01, -7.232], [-6.266, -4.527, -7.282], [-6.212, -10.463, -7.316], [-2.082, -4.585, -7.276], [-10.381, -10.436, -7.297], [-8.308, -7.283, -5.193], [-10.385, -8.88, -5.193], [-4.154, -7.283, -5.193], [-6.231, -8.88, -5.193], [-4.154, -1.363, -5.193], [-6.231, -2.96, -5.193], [-8.308, -1.363, -5.193], [-2.077, -2.96, -5.193], [-8.308, -5.92, -3.116], [-10.385, -10.478, -3.116], [-4.154, -5.92, -3.116], [-6.231, -10.478, -3.116], [-4.154, 0.0, -3.116], [-6.231, -4.557, -3.116], [-8.308, 0.0, -3.116], [-2.077, -4.557, -3.116], [-8.308, -7.283, -1.038], [-10.385, -8.88, -1.038], [-4.154, -7.283, -1.038], [-6.231, -8.88, -1.038], [-4.154, -1.363, -1.038], [-6.231, -2.96, -1.038], [-8.308, -1.363, -1.038], [-2.077, -2.96, -1.038], [-8.308, -5.92, 1.038], [-10.385, -10.478, 1.038], [-4.154, -5.92, 1.038], [-6.231, -10.478, 1.038], [-4.154, 0.0, 1.038], [-6.231, -4.557, 1.038], [-8.308, 0.0, 1.038], [-2.077, -4.557, 1.038], [-8.308, -7.283, 3.116], [-10.385, -8.88, 3.116], [-4.154, -7.283, 3.116], [-6.231, -8.88, 3.116], [-4.154, -1.363, 3.116], [-6.231, -2.96, 3.116], [-8.308, -1.363, 3.116], [-2.077, -2.96, 3.116], [-8.308, -5.92, 5.193], [-10.385, -10.478, 5.193], [-4.154, -5.92, 5.193], [-6.231, -10.478, 5.193], [-4.154, 0.0, 5.193], [-6.231, -4.557, 5.193], [-8.308, 0.0, 5.193], [-2.077, -4.557, 5.193], [-8.142, -1.504, 7.102], [-4.239, -7.393, 7.118], [-8.402, -7.376, 7.166], [-4.393, -1.218, 7.303], [-10.457, -9.086, 7.492], [-6.1, -3.284, 7.504], [-2.027, -3.185, 7.514], [-5.066, -11.196, 7.809], [-10.632, -11.855, 8.488], [-6.385, -8.94, 7.515], [-8.03, -5.901, 9.065], [-2.541, -0.845, 9.033], [-4.502, -6.117, 9.185], [-2.138, -5.265, 9.588], [-4.121, -10.828, 9.998], [-6.206, -4.367, 9.892], [-4.846, 0.099, 10.306], [-10.383, -9.524, 10.171], [-4.82, -8.354, 10.239], [-6.646, -10.5, 10.202], [-2.197, -2.942, 10.334], [-4.672, -2.526, 10.621], [-8.154, -8.674, 10.569], [-8.057, -2.999, 10.681], [-2.673, -7.315, 11.04], [-6.985, -6.724, 11.162], [-0.722, -0.768, 11.403], [-9.512, -11.189, 12.631], [-3.224, -4.313, 12.71], [-7.339, -9.334, 12.769], [-5.848, -4.918, 12.8], [-5.183, -7.659, 12.986], [-4.712, -2.08, 12.984], [-8.538, -5.664, 13.066], [-2.696, -0.236, 13.107], [-1.036, -2.859, 13.078], [-7.632, 0.136, 13.283], [-2.691, -6.796, 13.362], [-9.73, -8.896, 13.475], [-6.927, -2.885, 13.625], [-4.076, -10.624, 15.363], [-6.779, -5.953, 15.364], [-2.653, -3.581, 15.399], [-9.55, -10.67, 15.376], [-6.829, -1.137, 15.329], [-6.789, -10.621, 15.366], [-8.124, -8.289, 15.35], [-1.29, -1.195, 15.414], [-4.047, -5.945, 15.566], [-5.42, -8.305, 15.514], [-5.376, -3.597, 15.46], [-4.016, -1.179, 15.462], [-8.233, -3.628, 15.549], [-9.57, -5.968, 15.58], [-10.99, -8.321, 15.603], [-9.553, -9.112, 17.802], [-4.04, -9.133, 17.867], [-10.973, -11.475, 17.764], [-6.802, -9.105, 17.797], [-5.421, -11.485, 17.808], [-8.196, -1.998, 17.839], [-8.187, -11.468, 17.759], [-2.65, -1.997, 17.802], [-9.585, -4.368, 17.881], [-5.452, -1.996, 17.769], [-4.036, -4.354, 17.83], [-2.648, -6.745, 17.931], [-6.811, -4.371, 17.866], [-5.427, -6.726, 17.909], [-8.156, -6.744, 17.826], [-11.017, -9.878, 20.181], [-5.402, -9.882, 20.174], [-8.223, -0.386, 20.209], [-8.187, -9.867, 20.075], [-2.657, -0.414, 20.146], [-1.266, -2.768, 20.196], [-5.457, -0.413, 20.05], [-4.063, -2.805, 20.109], [-2.672, -5.172, 20.2], [-6.827, -2.78, 20.203], [-5.446, -5.146, 20.284], [-4.054, -7.521, 20.257], [-8.187, -5.142, 20.225], [-6.825, -7.497, 20.24], [-9.569, -7.521, 20.207]]}, "structure_relaxed_in_r2scan": {"lattice_angstrom": [[-8.308, 0.0, 0.0], [-4.154, -11.84, 0.0], [-1.606, -4.496, 40.59]], "species": ["Pt", "Pt", "Pt", "Pt", "Pt", "Pt", "Pt", "Pt", "Pt", "Pt", "Pt", "Pt", "Pt", "Pt", "As", "As", "As", "As", "Ga", "Ga", "As", "Pt", "Pt", "Pt", "Pt", "Pt", "Pt", "Pt", "In", "Pt", "Pt", "Pt", "In", "Pt", "Pt", "In", "Ga", "As", "Pt", "In", "Ga", "As", "Pt", "Pt", "Pt", "Pt", "Ga", "As", "As", "As", "As", "As", "In", "In", "In", "In", "Ga", "Ga", "Ga", "Ga", "As", "As", "As", "As", "As", "In", "As", "In", "As", "In", "As", "In", "Ga", "As", "Ga", "As", "Ga", "As", "Ga", "As", "As", "In", "As", "In", "As", "In", "As", "In", "Ga", "As", "Ga", "As", "Ga", "As", "Ga", "As", "As", "In", "As", "In", "As", "In", "As", "In", "Ga", "As", "Ga", "As", "Ga", "As", "Ga", "As", "As", "As", "As", "As", "In", "In", "In", "Pt", "Pt", "In", "Ga", "Ga", "As", "As", "As", "Pt", "As", "Pt", "Pt", "Pt", "Pt", "As", "As", "Ga", "Ga", "Pt", "Pt", "Pt", "In", "Pt", "Pt", "In", "Pt", "In", "In", "Pt", "As", "Pt", "Ga", "As", "Pt", "Pt", "Pt", "Pt", "Pt", "Pt", "Pt", "Pt", "Pt", "Pt", "Pt", "Pt", "Pt", "Pt", "Pt", "Pt", "Pt", "Pt", "Pt", "Pt", "Pt", "Pt", "Pt", "Pt", "Pt", "Pt", "Pt", "Pt", "Pt", "Pt", "Pt", "Pt", "Pt", "Pt", "Pt", "Pt", "Pt", "Pt", "Pt", "Pt", "Pt", "Pt", "Pt", "Pt", "Pt"], "cartesian_positions_angstrom": [[-5.258, -10.936, -18.052], [-7.952, -6.091, -18.27], [-9.405, -8.432, -18.096], [-5.156, -6.138, -18.162], [-3.772, -3.768, -18.091], [-6.63, -8.488, -18.138], [-9.372, -3.778, -18.044], [-7.983, -1.434, -18.123], [-10.731, -10.864, -17.903], [-2.446, -1.452, -17.926], [-6.589, -3.8, -18.049], [-3.789, -8.412, -17.891], [-7.99, -10.897, -17.824], [-5.232, -1.436, -17.825], [-8.877, -6.902, -16.293], [-4.453, -5.023, -16.199], [-5.436, -9.344, -16.169], [-6.995, -0.7, -16.085], [-10.391, -9.341, -15.963], [-3.747, -0.845, -15.913], [-8.95, -3.657, -15.697], [-0.862, 0.183, -15.344], [-7.674, -8.863, -15.376], [-2.186, -5.486, -15.187], [-6.64, -4.111, -15.29], [-4.005, -7.595, -15.211], [-2.04, -2.164, -14.458], [-7.317, -11.322, -13.938], [-6.668, -6.647, -13.972], [-4.47, -4.931, -13.748], [-9.656, -9.822, -13.659], [-7.556, -1.619, -13.746], [-3.961, -9.863, -13.626], [-4.645, -1.978, -13.723], [-8.695, -4.992, -13.07], [-10.289, -7.182, -12.975], [-6.416, -3.589, -12.714], [-5.955, -0.1, -12.495], [-4.579, -7.537, -12.365], [-2.736, -3.729, -12.138], [-1.368, -0.905, -12.374], [-7.488, -9.06, -12.737], [-3.722, -0.245, -11.43], [-5.658, -10.336, -11.679], [-8.487, -2.902, -11.208], [-5.255, -5.141, -11.128], [-7.732, -5.495, -10.895], [-11.797, -11.024, -10.716], [-4.382, -7.023, -9.598], [-7.926, -1.259, -9.354], [-4.05, -1.292, -9.312], [-8.395, -7.328, -9.361], [-5.95, -3.131, -9.506], [-6.236, -8.9, -9.458], [-10.668, -8.791, -9.484], [-2.008, -2.909, -9.259], [-4.219, -5.921, -7.293], [-8.324, -5.976, -7.272], [-4.171, 0.041, -7.248], [-8.306, 0.05, -7.191], [-6.286, -4.54, -7.278], [-6.234, -10.452, -7.314], [-2.085, -4.6, -7.267], [-10.391, -10.392, -7.32], [-8.308, -7.283, -5.193], [-10.385, -8.88, -5.193], [-4.154, -7.283, -5.193], [-6.231, -8.88, -5.193], [-4.154, -1.363, -5.193], [-6.231, -2.96, -5.193], [-8.308, -1.363, -5.193], [-2.077, -2.96, -5.193], [-8.308, -5.92, -3.116], [-10.385, -10.478, -3.116], [-4.154, -5.92, -3.116], [-6.231, -10.478, -3.116], [-4.154, 0.0, -3.116], [-6.231, -4.557, -3.116], [-8.308, 0.0, -3.116], [-2.077, -4.557, -3.116], [-8.308, -7.283, -1.038], [-10.385, -8.88, -1.038], [-4.154, -7.283, -1.038], [-6.231, -8.88, -1.038], [-4.154, -1.363, -1.038], [-6.231, -2.96, -1.038], [-8.308, -1.363, -1.038], [-2.077, -2.96, -1.038], [-8.308, -5.92, 1.038], [-10.385, -10.478, 1.038], [-4.154, -5.92, 1.038], [-6.231, -10.478, 1.038], [-4.154, 0.0, 1.038], [-6.231, -4.557, 1.038], [-8.308, 0.0, 1.038], [-2.077, -4.557, 1.038], [-8.308, -7.283, 3.116], [-10.385, -8.88, 3.116], [-4.154, -7.283, 3.116], [-6.231, -8.88, 3.116], [-4.154, -1.363, 3.116], [-6.231, -2.96, 3.116], [-8.308, -1.363, 3.116], [-2.077, -2.96, 3.116], [-8.308, -5.92, 5.193], [-10.385, -10.478, 5.193], [-4.154, -5.92, 5.193], [-6.231, -10.478, 5.193], [-4.154, 0.0, 5.193], [-6.231, -4.557, 5.193], [-8.308, 0.0, 5.193], [-2.077, -4.557, 5.193], [-8.144, -1.46, 7.105], [-4.213, -7.428, 7.101], [-8.374, -7.386, 7.167], [-4.436, -1.18, 7.318], [-10.422, -9.096, 7.526], [-6.13, -3.26, 7.491], [-2.014, -3.153, 7.513], [-5.096, -11.257, 7.986], [-10.627, -11.811, 8.504], [-6.349, -8.974, 7.514], [-8.052, -5.856, 9.051], [-2.645, -0.851, 9.081], [-4.539, -6.135, 9.171], [-2.159, -5.241, 9.561], [-4.097, -10.823, 10.103], [-6.199, -4.317, 9.883], [-4.864, 0.086, 10.348], [-10.364, -9.486, 10.232], [-4.82, -8.37, 10.239], [-6.66, -10.487, 10.266], [-2.195, -2.923, 10.363], [-4.666, -2.506, 10.624], [-8.151, -8.676, 10.696], [-8.09, -3.075, 10.776], [-2.696, -7.266, 11.049], [-7.005, -6.692, 11.127], [-0.681, -0.779, 11.506], [-9.493, -11.259, 12.685], [-3.176, -4.352, 12.792], [-7.32, -9.46, 12.85], [-5.842, -4.87, 12.715], [-5.235, -7.634, 12.974], [-4.709, -2.166, 12.994], [-8.476, -5.789, 13.148], [-2.687, -0.355, 13.21], [-1.012, -2.876, 13.165], [-7.601, 0.134, 13.343], [-2.706, -6.843, 13.395], [-9.75, -8.952, 13.466], [-6.932, -2.914, 13.714], [-4.084, -10.669, 15.412], [-6.775, -6.014, 15.391], [-2.653, -3.63, 15.472], [-9.565, -10.724, 15.412], [-6.859, -1.182, 15.425], [-6.797, -10.689, 15.424], [-8.137, -8.357, 15.358], [-1.305, -1.26, 15.546], [-4.045, -5.99, 15.601], [-5.434, -8.36, 15.484], [-5.374, -3.656, 15.522], [-4.042, -1.24, 15.515], [-8.222, -3.678, 15.648], [-9.57, -6.008, 15.612], [-10.977, -8.365, 15.604], [-9.554, -9.129, 17.81], [-4.048, -9.137, 17.858], [-10.976, -11.486, 17.802], [-6.805, -9.126, 17.821], [-5.421, -11.501, 17.863], [-8.194, -2.02, 17.934], [-8.182, -11.483, 17.803], [-2.66, -2.012, 17.9], [-9.602, -4.379, 17.941], [-5.451, -2.02, 17.826], [-4.047, -4.371, 17.9], [-2.664, -6.753, 17.925], [-6.807, -4.4, 17.921], [-5.444, -6.757, 17.907], [-8.166, -6.768, 17.836], [-11.003, -9.868, 20.167], [-5.394, -9.857, 20.17], [-8.219, -0.354, 20.265], [-8.184, -9.849, 20.106], [-2.658, -0.39, 20.203], [-1.263, -2.74, 20.285], [-5.442, -0.404, 20.078], [-4.062, -2.784, 20.184], [-2.681, -5.135, 20.233], [-6.819, -2.749, 20.275], [-5.445, -5.12, 20.302], [-4.044, -7.498, 20.228], [-8.181, -5.114, 20.218], [-6.811, -7.477, 20.22], [-9.578, -7.504, 20.151]]}}], "notes_on_the_results": {"notes": ["at electron barriers under 0.17 eV the Fermi level is inside r²SCAN's own conduction band, whose electrons may hold the barrier up", "in all of its cells the two crystals have mixed, so the interface isn't abrupt: the barrier there is that of the mixed layer found, and not of the contact's own crystal and face, and the interface energy includes the heat of that reaction, as far as this thin cell and short search let it go", "the search could add or remove atoms at the chemical potentials given, as if from a reservoir, and the interface energy includes what that gained; had the two crystals been their only source, with pure elements left over or the alloy's proportions shifted, the same cells would give −0.48 J/m², or less if those elements reacted in turn", "the calculated gap is 0.2 to 0.4 eV narrower than the measured one"]}, "run_times": ["structure search with the learned potential PET-MAD, 8 runs (91 to 197 atoms): 290 to 1,124 s each on 16 vCPUs (AMD EPYC, Intel Xeon).", "r²SCAN relaxation in our DFT code, 3 runs (144 to 175 atoms): 328 to 617 s each on 16 vCPUs (AMD EPYC).", "r²SCAN single point in our DFT code (145 atoms): 529 s on 60 vCPUs (AMD EPYC).", "r²SCAN single point in our DFT code, 3 runs (144 to 197 atoms): 133 to 300 s each on 60 vCPUs (AMD EPYC, Intel Xeon).", "r²SCAN relaxation in our DFT code (197 atoms): 575 s on 60 vCPUs (AMD EPYC)."]}